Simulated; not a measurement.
{"series": "desorption of a group V dimer, as the reaction changes (crystal: Si; face: (001)-2×1; cover of the other sites: none; site: the two atoms of one dimer)", "what_changes": "the reaction", "about": "These values are gathered from the members' own records, and the series may have further members that aren't given here. A pair of members is compared in the methods that have both. The methods disagree on it if two put it in opposite orders, each by more than any stated margin, and it's otherwise too close to tell if one is within that margin. Signs are counted likewise. A percentage is null where the mean size is within the margin. Agreement between methods doesn't show that they're right.", "quantities": [{"quantity": "the largest rise on the whole way from the reactants to the products, any desorption included, in eV", "methods_and_checks": ["Plane-wave PAW DFT on slabs in the DFT code, with no zero-point terms. A learned potential proposed the structures, r²SCAN+rVV10 converged them, and any other method is a single point on those. This sort of step hasn't been checked against measurements. Where 17 of our saddles' energies from the gas were set against experiments, mostly for small molecules on silicon and metals, r²SCAN+rVV10 was off by 0.38 eV on average (70% of their mean size), and too low in 16. On the same structures the error was 0.30 eV (55%) in rev-vdW-DF2, 0.28 eV (51%) in RPBE. RPBE has no dispersion term, so can put a state that dispersion binds, as it does a large adsorbed molecule, far too high. The methods' agreement is therefore also counted without it."], "members": [{"member": "2 As (top layer) → As₂(g) + a dimer vacancy, at the two atoms of one dimer (bare As and bare As)", "note": "No saddle was found. Its own record lists a doubt. The program warned of one of its states in RPBE.", "r²SCAN+rVV10": 5.37, "HSE06-D3(BJ)": 5.95, "rev-vdW-DF2": 4.93, "RPBE": 4.25}, {"member": "2 Bi (top layer) → Bi₂(g) + a dimer vacancy, at the two atoms of one dimer (bare Bi and bare Bi)", "note": "No path was found."}, {"member": "2 P (top layer) → P₂(g) + a dimer vacancy, at the two atoms of one dimer (bare P and bare P)", "note": "Its own record lists a doubt.", "r²SCAN+rVV10": 5.05, "HSE06-D3(BJ)": 5.54, "rev-vdW-DF2": 4.63, "RPBE": 4.2}, {"member": "2 Sb (top layer) → Sb₂(g) + a dimer vacancy, at the two atoms of one dimer (bare Sb and bare Sb)", "note": "No saddle was found. Its own record lists a doubt. The program warned of one of its states in RPBE.", "r²SCAN+rVV10": 5.68, "HSE06-D3(BJ)": 6.42, "rev-vdW-DF2": 5.21, "RPBE": 4.42}], "agreement": {"margin": 0.03, "all methods but RPBE": {"on_each_member's_sign": {"agree": 3, "disagree": 0}, "on_each_pair's_order": {"agree": 3, "disagree": 0}}, "all methods": {"on_each_member's_sign": {"agree": 3, "disagree": 0}, "on_each_pair's_order": {"agree": 3, "disagree": 0}}, "HSE06-D3(BJ) against r²SCAN+rVV10": {"on_each_member's_sign": {"agree": 3, "disagree": 0}, "on_each_pair's_order": {"agree": 3, "disagree": 0}, "mean_difference": 0.603, "mean_absolute_difference_as_percent_of_the_mean_size": 11.2, "mean_absolute_difference_in_changes_between_members_as_percent_of_their_mean_size": 39.7}, "rev-vdW-DF2 against r²SCAN+rVV10": {"on_each_member's_sign": {"agree": 3, "disagree": 0}, "on_each_pair's_order": {"agree": 3, "disagree": 0}, "mean_difference": -0.443, "mean_absolute_difference_as_percent_of_the_mean_size": 8.3, "mean_absolute_difference_in_changes_between_members_as_percent_of_their_mean_size": 7.9}, "RPBE against r²SCAN+rVV10": {"on_each_member's_sign": {"agree": 3, "disagree": 0}, "on_each_pair's_order": {"agree": 3, "disagree": 0}, "mean_difference": -1.08, "mean_absolute_difference_as_percent_of_the_mean_size": 20.1, "mean_absolute_difference_in_changes_between_members_as_percent_of_their_mean_size": 65.1}}}, {"quantity": "the reaction energy, in eV", "methods_and_checks": ["Plane-wave PAW DFT on slabs in the DFT code, with no zero-point terms. A learned potential proposed the structures, r²SCAN+rVV10 converged them, and any other method is a single point on those. This sort of step hasn't been checked against measurements. Where 17 of our saddles' energies from the gas were set against experiments, mostly for small molecules on silicon and metals, r²SCAN+rVV10 was off by 0.38 eV on average (70% of their mean size), and too low in 16. On the same structures the error was 0.30 eV (55%) in rev-vdW-DF2, 0.28 eV (51%) in RPBE. RPBE has no dispersion term, so can put a state that dispersion binds, as it does a large adsorbed molecule, far too high. The methods' agreement is therefore also counted without it."], "members": [{"member": "2 As (top layer) → As₂(g) + a dimer vacancy, at the two atoms of one dimer (bare As and bare As)", "note": "Its own record lists a doubt. The program warned of one of its states in RPBE.", "r²SCAN+rVV10": 5.37, "HSE06-D3(BJ)": 5.95, "rev-vdW-DF2": 4.93, "RPBE": 4.25}, {"member": "2 Bi (top layer) → Bi₂(g) + a dimer vacancy, at the two atoms of one dimer (bare Bi and bare Bi)", "note": "Its own record lists a doubt. The program warned of one of its states in RPBE.", "r²SCAN+rVV10": 5.56, "HSE06-D3(BJ)": 6.34, "rev-vdW-DF2": 5.1, "RPBE": 4.24}, {"member": "2 P (top layer) → P₂(g) + a dimer vacancy, at the two atoms of one dimer (bare P and bare P)", "note": "Its own record lists a doubt.", "r²SCAN+rVV10": 5.05, "HSE06-D3(BJ)": 5.54, "rev-vdW-DF2": 4.63, "RPBE": 3.99}, {"member": "2 Sb (top layer) → Sb₂(g) + a dimer vacancy, at the two atoms of one dimer (bare Sb and bare Sb)", "note": "Its own record lists a doubt. The program warned of one of its states in RPBE.", "r²SCAN+rVV10": 5.68, "HSE06-D3(BJ)": 6.42, "rev-vdW-DF2": 5.21, "RPBE": 4.42}], "agreement": {"margin": 0.03, "all methods but RPBE": {"on_each_member's_sign": {"agree": 4, "disagree": 0}, "on_each_pair's_order": {"agree": 6, "disagree": 0}}, "all methods": {"on_each_member's_sign": {"agree": 4, "disagree": 0}, "on_each_pair's_order": {"agree": 5, "disagree": 0, "too_close_to_tell": 1}}, "HSE06-D3(BJ) against r²SCAN+rVV10": {"on_each_member's_sign": {"agree": 4, "disagree": 0}, "on_each_pair's_order": {"agree": 6, "disagree": 0}, "mean_difference": 0.648, "mean_absolute_difference_as_percent_of_the_mean_size": 12.0, "mean_absolute_difference_in_changes_between_members_as_percent_of_their_mean_size": 49.5}, "rev-vdW-DF2 against r²SCAN+rVV10": {"on_each_member's_sign": {"agree": 4, "disagree": 0}, "on_each_pair's_order": {"agree": 6, "disagree": 0}, "mean_difference": -0.448, "mean_absolute_difference_as_percent_of_the_mean_size": 8.3, "mean_absolute_difference_in_changes_between_members_as_percent_of_their_mean_size": 8.2}, "RPBE against r²SCAN+rVV10": {"on_each_member's_sign": {"agree": 4, "disagree": 0}, "on_each_pair's_order": {"agree": 5, "disagree": 0, "too_close_to_tell": 1}, "mean_difference": -1.19, "mean_absolute_difference_as_percent_of_the_mean_size": 22.0, "mean_absolute_difference_in_changes_between_members_as_percent_of_their_mean_size": 44.2}}}]}